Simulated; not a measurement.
{"formula": "MgF2", "space_group": "Pbcn", "property": "point defect", "of": {"defect": "Cl on F's site"}, "method": {"name": "r²SCAN supercell at one k-point, searched from several starting structures in PBEsol, relaxed in VASP, given its energies by single points in our DFT code, corrected for its size, and set against HSE06's band edges", "program": "VASP 6.6.1 for the supercells' structures, with our DFT code for their energies, our DFT code for the band edges and the permittivity, and pydefect 0.10.1 for the correction", "known_error": "This sort of defect wasn't checked systematically, but donors' levels deeper than 0.1 eV were 0.4 eV from measured ones on average, and anion vacancies' 0.6 eV; formation energies were 0.5 eV off for Schottky and Frenkel pairs, nearly all in halides, and a like calculation of neutral oxygen vacancies was 0.8 eV off. All those tests but the oxygen vacancies' had VASP's energies for the supercells, and not our DFT code's. The cells weren't relaxed again in our DFT code, which would usually change the energies only slightly. A capture's relaxation and emission peak are more sensitive to that."}, "notes": ["Charges from +2 to −2 were calculated, in a supercell of 96 atoms whose images lie 10.7 Å apart. There, at one mean-value k-point, away from Γ, VASP relaxed 14 defect structures with PBEsol, and then, with r²SCAN, the best at each charge that the defect held. A relaxation stops, often at its first step in the second functional, once it is predicted to gain under 4 meV more in the first or 8 meV in the second, and that gain is counted. One that runs out of steps may have up to 50 meV left. The size correction (after Kumagai and Oba) uses a static permittivity of 5.3 to 5.5 by axis.", "The remaining notes are on the crystal's structure and ground state.", "The gap of a halide in r²SCAN is typically 25 to 35% too narrow, by our tests."], "structure": {"cell": {"a": 4.582, "b": 5.554, "c": 5.045}, "sites": [["Mg", "4c", 0, 0.1565, 0.25], ["F", "8d", 0.2297, 0.1151, 0.5822]], "relaxed_in": "r²SCAN", "starting_structure": "a calculated one from the Materials Cloud three-dimensional crystals database, as copied in the data set Massive Atomic Diversity"}, "values": {"host_band_gap_eV": 9.66, "stable_charges": [2, 1, 0], "transition_levels": [{"charges": "+2/+1", "above_valence_band_eV": 0.66, "below_conduction_band_eV": 9.0}, {"charges": "+1/0", "above_valence_band_eV": 2.03, "below_conduction_band_eV": 7.63}], "formation_energy_with_fermi_level_at_valence_band_top_eV": {"+2": null, "+1": -0.74, "0": 1.29}, "formation_energy_with_fermi_level_in_mid_gap_eV": 1.29, "growth_for_these_energies": {"favours_the_defect": "most", "chemical_potentials_from_elements_at_0_K_eV": {"Cl": -3.25, "F": -5.74}, "in_equilibrium_with": ["solid MgCl₂ from the Materials Project"]}, "unpaired_electrons": {"+2": null, "+1": 1, "0": 0}, "capture_of_a_carrier": {"charge_before": 1, "captures": "electron", "zero_phonon_line_eV": 7.63, "relaxation_energy_eV": 1.9, "mean_phonon_energy_meV": 56, "huang_rhys_factor": null, "classical_barrier_to_nonradiative_capture_eV": null, "emission_peak_if_radiative_eV": 5.73, "emission_width_at_300_K_eV": 0.86}}, "ground_state": {"method": "r²SCAN", "program": "our DFT code", "energy_above_hull_meV_per_atom": 7, "magnetic_order": "none"}, "notes_on_the_results": {"notes": ["Aligned by the mean electrostatic potential, HSE06's valence-band top lies 1.11 eV below r²SCAN's, and its conduction-band bottom 0.31 eV above r²SCAN's, whose gap is 8.25 eV with the supercell's settings. Unless it is said below, a deep level stays put while those edges move, so its depth changes by that edge's shift.", "The formation energies and levels are from single points in our DFT code with r²SCAN, at the same k-point, on the structures that VASP relaxed: the perfect cell's and the defect's at charges of +2, +1 and 0. The elements' energies are our DFT code's too, as the chemical potentials are. The structures, the spins, the orbitals that decide which states count and the relaxation that follows a capture are VASP's. So are r²SCAN's own gap and band edges above, and the energy by which the perfect crystal traps a carrier, which therefore compares only roughly with the energies here.", "At a charge of 0, it has 3 Mg at 2.26 to 2.32 Å, where F had 3 Mg at 1.96 to 2.02 Å, and lies 0.3 Å off the site. At a charge of +1, with one unpaired electron and 66% of the atoms' spin on one Cl, it has 3 Mg at 2.34 to 2.45 Å and 7 F at 2.38 to 2.84 Å, where F had 3 Mg at 1.96 to 2.02 Å and 6 F at 2.60 to 3.00 Å, and lies 0.4 Å off the site. At a charge of +2, it has 1 F at 1.76 Å, where F had 3 Mg at 1.96 to 2.02 Å (of which 3 Mg are now 2.41 to 2.56 Å away), and lies 0.4 Å off the site, and 2 F atoms have moved 0.8 to 0.9 Å towards the defect's site.", "At a charge of +1 the defect can capture an electron from the conduction-band bottom, which frees 7.63 eV. The atoms then move, by 2.6 amu^½ Å in mass-weighted distance, and give 1.90 eV to phonons, so the emission peaks at 5.73 eV. Of that relaxation, 0.64 eV is the correction for the cell's size, mostly for the ions' polarisation beyond it. The motion and its forces are only those within the cell. By the forces that set off that motion, the phonons' mean energy is 56 meV. That makes the band 0.77 eV wide at half its height in the cold, and 0.86 eV at 300 K. The classical barrier to capture and the Huang–Rhys factor are too sensitive to the small forces that were left on the initial structure to be given. Any error in HSE06's gap passes into these energies. Stiff modes rule the phonons' mean energy, so a Huang–Rhys factor made from it would be a lower bound. In our tests in GaN, this method's emission peaks were 0.15 to 0.9 eV too low.", "Cl₂ and F₂ are taken as no richer than at 1000 K and 1 bar, and all else is at 0 K. With the Fermi level near enough to the valence-band top its energy is below zero, so it would form until it had pushed the Fermi level back.", "The size correction reaches 1.7 eV, so the energy at a charge of +2 is less sure. The level (+2/+1) lies inside r²SCAN's own valence band, and would leave the gap if it moved with that edge to HSE06's. By this method, the last hole at a charge of +2 is bound hardly more deeply, if at all, than one that traps itself in the perfect crystal, which gains 1.80 eV with its self-interaction avoided. So it may belong or pass to the host, and that charge may not be stable. An electron that might trap itself beside it wasn't sought. Only the nearest neighbours are listed, so longer bonds may be left out. HSE06 often makes so wide a gap too narrow, by a few tenths of an eV or, in the widest, by over 2 eV, so levels may lie further from one edge or both than is given, and one just inside the true gap may be missed. The edges' error also passes into the formation energies of charged states, and of those with a shallow or localised carrier.", "With two or more holes, this defect may have a lower structure than the search found, since the atoms around it can then bond or move in more ways than were tried. So the values that this is likeliest to change aren't given, and the others are for the structures that were found.", "The remaining notes are on the crystal's structure and ground state.", "The crystal lies 7 meV per atom above another structure of this formula, one from the Materials Project in space group P4_2/mnm."]}, "run_times": {"this_property": ["Our DFT code, r²SCAN single point, 5 runs: from 3 s (12 atoms, 72 k-points) to 67 s (96 atoms, 1 k-point, spin-polarised, charged cell) on 4 vCPUs, summing to 2.9 min.", "Our DFT code, HSE06 single point with band energies (12 atoms, 54 k-points, bands at 1 k-point): 17 s on 16 vCPUs (AMD EPYC).", "Our DFT code, r²SCAN single point with band energies (12 atoms, 192 k-points, bands at 4 k-points): 9 s on 4 vCPUs (AMD EPYC).", "Our DFT code, r²SCAN DFPT Γ-point phonons, permittivity and Born charges with their ground state (12 atoms, 72 k-points, further k-points of its own for the field's response): 13 s on 16 vCPUs (AMD EPYC).", "pydefect, finite-size charge corrections, 16 runs: 2 to 3 s each on 4 vCPUs (AMD EPYC), summing to 45 s.", "Its runs, timed or not, include those on the perfect crystal, and any on an element, but not those behind its hull of competing phases."]}}